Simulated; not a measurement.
{"formula": "Ag2In2SiS6", "space_group": "Cc", "property": "dielectric response", "method": {"name": "r²SCAN perturbation theory, at 0 K", "program": "dft"}, "notes": ["In our tests on crystals that have gaps under 1.5 eV and no Pb or Bi, the electronic permittivity was up to 40% off.", "The indices and the reflectance, at normal incidence, hold well below the gap and above the vibrations, and the polarisability is by Clausius and Mossotti's relation. A single permittivity is a mean over directions, and the single index and the reflectance follow from the mean electronic permittivity. The principal indices are listed lowest first, and the birefringence is their spread.", "Tensors have x along a and y in the plane of a and b, and a Born tensor is that of the atom at its site's listed position, with a row for each direction of the field. An element's sites are numbered in the structure's order.", "The listed frequencies are harmonic, at Γ and transverse, with each degenerate set given once. Stability away from Γ wasn't calculated.", "The static permittivity is for a cell that keeps its shape, so it leaves out any part from a piezoelectric strain.", "The remaining notes are on the crystal's structure and ground state.", "r²SCAN puts Cu's and Ag's filled d levels too high, so such a compound's gap is typically 0.6 to 1.1 eV too narrow, and can close."], "caution": "Some of these results are doubtful; see the notes after them.", "structure": {"cell": {"a": 12.247, "b": 7.209, "c": 12.225, "beta": 109.39}, "sites": [["Ag", "4a", 0, 0.0871, 0], ["Ag", "4a", 0.1998, 0.2908, 0.6515], ["In", "4a", 0.019, 0.4055, 0.3023], ["In", "4a", 0.3388, 0.0616, 0.0001], ["Si", "4a", 0.2722, 0.2327, 0.2445], ["S", "4a", 0.0087, 0.2633, 0.4838], ["S", "4a", 0.2021, 0.2564, 0.0613], ["S", "4a", 0.2011, 0.003, 0.7994], ["S", "4a", 0.2231, 0.474, 0.3183], ["S", "4a", 0.393, 0.2293, 0.6156], ["S", "4a", 0.4551, 0.2401, 0.2957]], "relaxed_in": "r²SCAN", "starting_structure": "a calculated one from the Materials Project"}, "values": {"static_permittivity": 9.9, "electronic_permittivity": 5.85, "ionic_permittivity": 4.05, "refractive_index": 2.42, "principal_refractive_indices": [2.374, 2.43, 2.449], "birefringence": 0.074, "reflectance_below_the_gap": 0.172, "electronic_polarisability_Å3_per_formula_unit": 37.5, "static_permittivity_tensor": [[10.4, 0, -0.5], [0, 8.93, 0], [-0.5, 0, 10.3]], "electronic_permittivity_tensor": [[5.92, 0, -0.04], [0, 5.64, 0], [-0.04, 0, 5.98]], "born_charges_e": [{"site": "Ag1", "mean": 1.15, "tensor": [[1.14, -0.02, 0.05], [-0.12, 1.23, -0.03], [0.05, 0.01, 1.09]]}, {"site": "Ag2", "mean": 1.13, "tensor": [[1.11, -0.14, 0.07], [-0.15, 1.19, 0], [0.08, -0.14, 1.1]]}, {"site": "In1", "mean": 2.86, "tensor": [[3.13, -0.3, -0.1], [-0.32, 2.33, -0.26], [-0.23, 0.01, 3.12]]}, {"site": "In2", "mean": 2.86, "tensor": [[2.92, -0.04, -0.33], [0.2, 2.46, -0.1], [-0.32, -0.11, 3.19]]}, {"site": "Si", "mean": 2.74, "tensor": [[2.66, -0.66, -0.34], [-0.33, 2.71, 0.1], [0.11, -0.67, 2.85]]}, {"site": "S1", "mean": -1.72, "tensor": [[-1.95, 0.34, 0.4], [0.31, -1.38, 0.24], [0.38, 0.18, -1.84]]}, {"site": "S2", "mean": -1.8, "tensor": [[-1.7, 0.36, 0.3], [0.32, -1.17, -0.16], [0.21, -0.09, -2.52]]}, {"site": "S3", "mean": -1.81, "tensor": [[-1.35, 0.03, 0.04], [0.16, -2.02, -0.42], [-0.02, -0.61, -2.06]]}, {"site": "S4", "mean": -1.79, "tensor": [[-2.25, 0.59, 0.39], [0.52, -1.98, -0.2], [0.24, -0.11, -1.14]]}, {"site": "S5", "mean": -1.79, "tensor": [[-1.47, -0.08, -0.12], [-0.05, -1.65, -0.21], [-0.17, -0.06, -2.26]]}, {"site": "S6", "mean": -1.83, "tensor": [[-2.25, 0.6, -0.36], [0.57, -1.73, 0], [-0.32, -0.16, -1.52]]}], "infrared_active_frequencies_cm-1": [33, 34, 37, 41, 47, 49, 51, 52, 54, 58, 59, 60, 65, 69, 73, 80, 81, 86, 98, 105, 105, 114, 119, 124, 132, 135, 154, 160, 169, 178, 181, 199, 204, 208, 212, 224, 225, 243, 244, 266, 268, 282, 283, 287, 293, 293, 297, 301, 302, 309, 314, 318, 320, 325, 326, 403, 413, 508, 509, 524, 547, 551, 554], "permittivity_that_each_adds": [0.11, 0.17, 0.03, 0.04, 0.02, 0.01, 0.01, 0.12, 0.01, 0.0, 0.03, 0.02, 0.03, 0.23, 0.07, 0.0, 0.06, 0.02, 0.0, 0.45, 0.01, 0.11, 0.31, 0.06, 0.19, 0.16, 0.01, 0.07, 0.05, 0.0, 0.02, 0.1, 0.03, 0.03, 0.0, 0.23, 0.01, 0.01, 0.03, 0.1, 0.1, 0.07, 0.04, 0.23, 0.0, 0.06, 0.02, 0.02, 0.04, 0.03, 0.02, 0.0, 0.03, 0.05, 0.01, 0.01, 0.0, 0.07, 0.08, 0.13, 0.01, 0.02, 0.05], "other_optical_frequencies_cm-1": [], "highest_polar_longitudinal_frequency_cm-1": 562}, "ground_state": {"method": "r²SCAN", "program": "dft", "energy_above_hull_meV_per_atom": 0, "magnetic_order": "none"}, "notes_on_the_results": {"notes": ["The k-mesh may be coarse for the vibrations. It wasn't refined further, since a small error in their forces would change the static permittivity by under 4%.", "The least direct gap is only 1.45 eV in r²SCAN, whose gaps are usually too narrow, so the electronic permittivity and the figures that grow with it may be too large. In our tests r²SCAN's ε∞ was 7% above measurement in GaAs, but 29% in Cu₂O, whose band edge has d states.", "Of the 4.05 that the ions add to the mean permittivity, 0.45 comes from the vibration at 105 cm⁻¹ (kinetic energy 57% S and 26% In). The lowest vibration that adds 0.1 or more is at 33 cm⁻¹ (83% Ag), and adds 0.11. The polar vibrations' mean frequency, weighted by what each adds and taken over inverse squares, is 84 cm⁻¹.", "The lowest optical vibration's kinetic energy is 83% Ag, and the highest one's 65% Si and 35% S."], "on_the_method": {"known_error": "In our tests against measurements, in r²SCAN, electronic permittivities over 5, in transition metals' compounds, were typically 16% too high (12 crystals), and static ones under 20 in those compounds were 13% off (10, mostly measured at room temperature)."}}, "run_times": {"this_property": ["r²SCAN DFPT Γ-point phonons, permittivity and Born charges with their ground state (22 atoms, 63 k-points, further k-points of its own for the field's response): 4.5 min on 16 vCPUs (AMD EPYC)."]}}